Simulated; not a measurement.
{"material": "amorphous Ti₃₆Ge₃₁Hf₂₆La₇ oxide", "family": "optical oxide films and glasses", "design": {"base": "Ti", "second": "Hf", "second_percent": 26, "third": "Ge", "third_percent": 31, "fourth": "La", "fourth_percent": 7}, "nominal_atomic_percent": {"Ge": 10.46, "Hf": 8.77, "La": 2.36, "O": 66.27, "Ti": 12.14}, "method": "One cell of this glass, which learned potentials quenched from the melt and DFT then relaxed. One cell's values scatter about the glass's. Springs kept the hot anions from pairing. So fast a quench leaves more disorder than a real glass has, and the composition may really crystallise or unmix. VASP then calculated the cells in r²SCAN+rVV10 at one k-point, without spin. A learned potential proposes how the ions follow a strain or a field, and directions in which it slides are pinned. That can leave one cell's modulus a fifth too high. The moduli are Voigt's averages, an upper bound. Neighbours are counted within 1.32 times the cation's usual distance to its three nearest anions, and their means are over the cations. The mean bond length averages each kind of bond's median. The formation energy is from the elements' crystals and molecules, with no correction. The electrons' responses are plain r²SCAN's. The spectrum is of independent electrons on a finer mesh, with the empty bands raised by HSE06's shift. Tauc's line is fitted where α is 30,000 to 200,000 per cm, and no gap is given where it ends well below the cells' lowest transitions. The index is at 633 nm, from ε∞ in a finite field, with that spectrum's dispersion.", "check_against_measurements": {"summary": "Against measurements on dense films and bulk glasses of oxides and oxynitrides, this method's mean error, and its root-mean-square error in a change, were: density 1% low and 5% (45 cases); Young's modulus 18% low and 21% (29 cases); index 1% high and 3% (34 cases); dielectric constant κ 3% low and 37% (76 cases); Tauc gap 13% low and 23% (31 cases, and 1 with no value). Over amorphous materials of all sorts, they were 1% high and 2% for 50 bond lengths, and 1% high and 13% for 53 coordination numbers. No formation energy or thermal conductivity was compared.", "properties": {"density": {"bar": "met", "least_change_taken_as_resolved": "12%"}, "Young's modulus": {"bar": "missed, with an error in a change of 21% (23% among films), against a bar of 11% and 64% for predicting no change", "least_change_taken_as_resolved": "26%"}, "refractive index": {"bar": "missed, with an error in a change of 4.1% among films, against a bar of 3.5% and 19% for predicting no change", "least_change_taken_as_resolved": "7%"}, "dielectric constant κ": {"bar": "missed, with an error in a change of 37% (45% among films), against a bar of 15% and 90% for predicting no change", "least_change_taken_as_resolved": "57%"}, "Tauc gap": {"bar": "missed, with an error in a change of 23%, against a bar of 9% and 39% for predicting no change", "least_change_taken_as_resolved": "26%"}, "mean bond length": {"bar": "missed, with an error in a change of 2.7% among films, against a bar of 2% and 22% for predicting no change", "least_change_taken_as_resolved": "4%"}, "mean coordination number": {"bar": "missed, with an error in a change of 13% (15% among films), against a bar of 10% and 69% for predicting no change", "least_change_taken_as_resolved": "17%"}}}, "atoms_in_the_cell": {"Ge": 11, "Hf": 9, "La": 2, "O": 67, "Ti": 12}, "density_g_per_cm3": 5.473, "youngs_modulus_gpa": 96.689, "mean_coordination": 5.5, "mean_bond_length_angstrom": 1.996, "formation_energy_ev_per_atom": -2.922, "static_dielectric_constant": 15.569, "refractive_index": 2.03, "tauc_gap_ev": 4.47, "bulk_modulus_gpa": 81.32, "shear_modulus_gpa": 37.136, "electronic_dielectric_constant": 3.969, "hse06_gap_between_levels_at_gamma_ev": 4.263, "failures": [], "structure_from_the_learned_potential": {"cubic_cell_side_angstrom": 10.987, "positions_angstrom": {"Ge": [[0.607, 9.187, 2.381], [7.246, 3.525, 2.283], [9.442, 0.377, 2.59], [5.369, 9.151, 5.067], [3.893, 10.861, 7.285], [5.048, 1.361, 2.202], [5.49, 5.08, 5.6], [4.772, 2.553, 10.212], [0.749, 5.271, 9.594], [9.884, 7.266, 3.946], [0.142, 8.606, 6.527]], "Hf": [[9.436, 10.384, 9.027], [10.206, 2.779, 8.158], [7.63, 1.526, 10.745], [5.922, 5.67, 0.165], [1.52, 0.993, 9.579], [4.007, 6.056, 8.509], [8.615, 7.972, 1.182], [2.63, 6.837, 0.87], [1.699, 1.412, 1.855]], "La": [[10.475, 3.984, 1.373], [8.671, 4.16, 5.494]], "O": [[10.527, 4.029, 9.795], [6.063, 5.555, 9.067], [0.626, 10.172, 5.881], [7.467, 5.67, 7.049], [7.69, 6.552, 0.23], [10.643, 1.603, 2.409], [6.526, 5.898, 4.433], [1.54, 10.581, 2.689], [3.956, 9.706, 5.932], [7.005, 9.106, 1.492], [9.296, 1.511, 9.69], [10.015, 2.221, 6.062], [1.176, 7.202, 6.562], [4.344, 4.708, 4.324], [6.309, 2.552, 9.301], [0.305, 10.419, 10.133], [6.182, 4.919, 2.111], [9.95, 9.777, 1.965], [2.095, 5.299, 8.455], [4.849, 6.354, 6.624], [2.2, 8.158, 9.93], [5.087, 9.584, 10.694], [8.265, 3.359, 7.886], [2.644, 0.212, 0.241], [3.427, 2.013, 9.314], [8.127, 0.827, 1.562], [3.304, 5.778, 2.451], [1.354, 5.352, 0.287], [6.228, 3.603, 6.182], [10.818, 6.73, 9.517], [9.235, 0.003, 4.334], [4.728, 3.991, 0.111], [8.711, 3.747, 3.154], [9.686, 6.572, 2.28], [6.594, 10.343, 4.645], [2.825, 10.465, 8.642], [5.304, 7.101, 1.498], [9.448, 8.807, 10.53], [9.608, 8.198, 5.718], [3.518, 2.09, 2.455], [1.014, 2.171, 0.144], [7.814, 3.426, 0.611], [10.136, 5.824, 4.941], [1.318, 2.63, 8.233], [7.607, 8.482, 8.495], [6.271, 2.286, 3.053], [1.44, 5.698, 4.211], [0.805, 8.052, 1.039], [3.308, 8.754, 1.238], [7.505, 10.681, 9.822], [6.668, 8.324, 6.007], [8.42, 8.328, 3.637], [4.959, 8.141, 3.678], [4.378, 4.089, 7.946], [10.664, 4.553, 7.081], [10.811, 0.713, 7.971], [10.716, 8.935, 8.202], [5.509, 1.399, 0.444], [5.512, 10.753, 7.962], [1.398, 3.406, 2.71], [3.466, 1.46, 6.657], [2.227, 4.019, 5.877], [4.929, 10.667, 2.563], [0.419, 8.202, 3.805], [4.021, 6.379, 10.483], [5.12, 7.96, 8.492], [8.828, 10.484, 6.852]], "Ti": [[0.284, 8.398, 10.033], [6.616, 4.007, 8.01], [6.162, 9.532, 9.123], [2.895, 3.046, 7.381], [3.228, 9.618, 10.552], [10.247, 0.423, 6.133], [6.669, 7.229, 7.554], [5.145, 6.186, 3.134], [0.816, 5.483, 6.018], [2.493, 4.432, 3.754], [8.173, 9.506, 5.103], [5.264, 9.075, 1.734]]}}, "structure_relaxed_by_dft": {"cubic_cell_side_angstrom": 10.952, "positions_angstrom": {"Ge": [[0.654, 9.149, 2.388], [7.224, 3.527, 2.254], [9.418, 0.363, 2.598], [5.348, 9.096, 5.053], [3.858, 10.81, 7.253], [5.028, 1.358, 2.233], [5.619, 5.139, 5.601], [4.745, 2.522, 10.186], [0.72, 5.274, 9.539], [9.876, 7.231, 3.944], [0.177, 8.583, 6.509]], "Hf": [[9.4, 10.341, 9.003], [10.148, 2.766, 8.16], [7.588, 1.506, 10.729], [5.894, 5.669, 0.11], [1.501, 1.005, 9.559], [3.934, 6.063, 8.404], [8.603, 7.958, 1.202], [2.689, 6.805, 0.852], [1.687, 1.44, 1.874]], "La": [[10.449, 4.021, 1.38], [8.675, 4.111, 5.464]], "O": [[10.467, 4.026, 9.773], [6.085, 5.57, 8.968], [0.66, 10.161, 5.88], [7.272, 5.611, 6.829], [7.649, 6.57, 0.229], [10.604, 1.61, 2.426], [6.574, 5.882, 4.312], [1.558, 10.566, 2.698], [3.922, 9.634, 5.917], [6.971, 9.061, 1.507], [9.247, 1.499, 9.66], [9.985, 2.21, 6.069], [1.222, 7.192, 6.556], [4.372, 4.772, 4.358], [6.277, 2.499, 9.256], [0.32, 10.372, 10.123], [6.156, 4.913, 2.048], [9.944, 9.73, 1.974], [2.029, 5.318, 8.344], [4.807, 6.378, 6.568], [2.202, 8.121, 9.901], [5.057, 9.556, 10.664], [8.227, 3.389, 7.86], [2.644, 0.244, 0.258], [3.404, 1.992, 9.27], [8.093, 0.809, 1.575], [3.287, 5.693, 2.426], [1.392, 5.353, 0.239], [6.164, 3.529, 6.139], [10.731, 6.723, 9.478], [9.208, 10.939, 4.345], [4.737, 3.98, 0.091], [8.685, 3.76, 3.134], [9.69, 6.536, 2.266], [6.575, 10.295, 4.627], [2.791, 10.423, 8.611], [5.165, 7.064, 1.44], [9.417, 8.798, 10.506], [9.598, 8.173, 5.708], [3.509, 2.123, 2.484], [0.993, 2.178, 0.157], [7.797, 3.413, 0.582], [10.135, 5.792, 4.944], [1.305, 2.633, 8.213], [7.591, 8.442, 8.481], [6.264, 2.294, 3.056], [1.492, 5.697, 4.249], [0.829, 8.005, 1.041], [3.27, 8.752, 1.252], [7.474, 10.632, 9.807], [6.65, 8.287, 6.009], [8.397, 8.278, 3.627], [4.944, 8.096, 3.649], [4.339, 4.092, 7.955], [10.624, 4.538, 7.071], [10.782, 0.709, 7.973], [10.702, 8.916, 8.184], [5.481, 1.383, 0.467], [5.485, 10.728, 7.936], [1.377, 3.425, 2.725], [3.446, 1.442, 6.615], [2.221, 3.969, 5.867], [4.89, 10.626, 2.581], [0.453, 8.164, 3.814], [4.004, 6.338, 10.365], [5.101, 7.957, 8.463], [8.798, 10.444, 6.85]], "Ti": [[0.294, 8.374, 10.014], [6.542, 3.943, 7.952], [6.135, 9.517, 9.105], [2.886, 3.02, 7.359], [3.199, 9.603, 10.538], [10.221, 0.413, 6.128], [6.626, 7.198, 7.586], [5.132, 6.135, 3.111], [0.854, 5.456, 6.041], [2.528, 4.422, 3.762], [8.145, 9.454, 5.105], [5.235, 9.03, 1.754]]}}, "run_times": ["melt and quench on the learned potential PET-MAD-S 1.6, 6 runs (98 to 104 atoms): 4,741 to 8,327 s each on 4 vCPUs (AMD EPYC).", "r²SCAN+rVV10 relaxation in VASP, 6 runs (98 to 104 atoms): 519 to 2,314 s each on 16 vCPUs (AMD EPYC, Intel Xeon).", "r²SCAN response to a field in VASP, 4 runs (98 to 101 atoms): 1,514 to 3,160 s each on 16 vCPUs (AMD EPYC, Intel Xeon).", "r²SCAN+rVV10 force constants in VASP, 4 runs (98 to 101 atoms): 1,145 to 2,871 s each on 16 vCPUs (AMD EPYC, Intel Xeon).", "r²SCAN+rVV10 elastic constants in VASP, 6 runs (98 to 104 atoms): 1,862 to 3,200 s each on 16 vCPUs (AMD EPYC, Intel Xeon).", "HSE06 levels in VASP, 4 runs (98 to 101 atoms): 229 to 468 s each on 16 vCPUs (AMD EPYC, Intel Xeon).", "r²SCAN optical spectrum in VASP, 4 runs (98 to 101 atoms): 618 to 903 s each on 16 vCPUs (AMD EPYC, Intel Xeon)."]}